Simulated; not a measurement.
{"formula": "YIrP", "space_group": "I4_1md", "property": "Mössbauer parameters", "of": {"nucleus": "193Ir"}, "method": {"name": "r²SCAN", "program": "dft", "known_error": "These runs use's own PAW data, which differ from the ground state's."}, "notes": ["Spin–orbit coupling is left out, which can move the gradients at and beside Ir. In our tests it moved some heavy elements' by next to nothing, and Bi's in Bi₂Se₃ by over half."], "caution": "The crystal's structure or ground state is in some doubt; see the notes after the results.", "structure": {"cell": {"a": 3.975, "c": 14.17}, "sites": [["Y", "4a", 0, 0, 0], ["Ir", "4a", 0, 0, 0.4121], ["P", "4a", 0, 0, 0.5769]], "relaxed_in": "r²SCAN", "starting_structure": "a calculated one from the Open Quantum Materials Database"}, "values": {"sites": {"Ir": {"isomer_shift_mm_per_s": 0.73, "quadrupole_splitting_mm_per_s": 5.45, "Vzz_1e21_V_per_m2": 34.5, "asymmetry": 0.38, "Vzz_axis": "at right angles to c"}}}, "ground_state": {"method": "r²SCAN", "program": "dft", "energy_above_hull_meV_per_atom": 15, "magnetic_order": "none"}, "notes_on_the_results": {"notes": ["The parameters are for atoms at rest. Velocities are for the γ ray of 73 keV. The splitting has the sign of eQVzz, for the ground level's tabulated quadrupole moment Q of +751 mb (Stone, IAEA, INDC(NDS)-0833, 2021).", "By Löwdin's projections in the DFT code, Ir's d orbitals hold 8.17 electrons, and dxy + dx²−y² − (dxz + dyz)/2 − dz² is −0.24, with z along the axis of Vzz. These counts move charge from anions to cations, so they compare only between sites with like neighbours, and to about 0.03 electron. A positive imbalance makes Vzz more positive, but uneven p orbitals, which aren't counted, often outweigh it.", "The isomer shift is against Ir metal, from the density at the nucleus by a straight line that is fitted to the measured shifts of 7 sites. So few sites make the known error itself unsure, and five of them are complex ions, which we calculated in salts of our own choice.", "The remaining notes are on the crystal's structure and ground state.", "The crystal lies 15 meV per atom above another structure of this formula, one from Alexandria in space group P2_13."]}, "run_times": {"this_property": ["r²SCAN single point with electric field gradients (6 atoms, 3,888 k-points): 73 s on 4 vCPUs (Intel Xeon).", "r²SCAN single point with electric field gradients on a coarser k-mesh as a check (6 atoms, 1,728 k-points): 48 s on 4 vCPUs (Intel Xeon).", "r²SCAN single point (6 atoms, 800 k-points): 18 s on 4 vCPUs (AMD EPYC).", "Together these used 9.3 vCPU-minutes."]}}